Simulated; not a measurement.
{"formula": "RbTmP4O12", "space_group": "P2_1/c", "property": "point defect", "of": {"defect": "interstitial Rb"}, "method": {"name": "HSE06 supercell at one k-point, with the atoms held where r²SCAN left them after a search in PBEsol, and corrected for its size", "program": "VASP 6.6.1, with our DFT code for the band gap and the permittivities, and pydefect 0.10.1 for the correction"}, "notes": ["Charges from +1 to −1 were calculated, in a supercell of 72 atoms whose images lie 8.8 Å apart. There, at one mean-value k-point, away from Γ, VASP relaxed seven defect structures with PBEsol, and then, with r²SCAN, the best at each charge that the defect held. A relaxation stops, often at its first step in the second functional, once it is predicted to gain under 4 meV more in the first or 8 meV in the second, and that gain is counted. One that runs out of steps may have up to 50 meV left. The size correction (after Kumagai and Oba) uses a static permittivity of 6.1 to 7.3 by axis.", "Only its likeliest places were calculated, so a lower one may have been missed. Only the nearest neighbours are listed, so longer bonds may be left out.", "The remaining notes are on the crystal's structure and ground state.", "Tm is calculated as trivalent, with its 4f electrons held in the core, so their moment and levels are left out. Its PAW file is pslibrary's, regenerated with an added f projector that was set by agreement with VASP.", "Tm's empty 4f level may really lie below the conduction band, and narrow the gap.", "The gap in r²SCAN is usually too narrow, unless a real 4f level lies inside it."], "caution": "Some of these results are doubtful; see the notes after them.", "values": {"host_band_gap_eV": 7.58, "stable_charges": [1], "further_charges_may_be_stable": true, "transition_levels": []}, "structure": {"cell": {"a": 10.199, "b": 8.793, "c": 12.685, "beta": 124.13}, "sites": [["Rb", "4e", 0.2331, 0.0629, 0.0428], ["Tm", "4e", 0.3158, 0.7278, 0.8176], ["P", "4e", 0.0248, 0.0241, 0.2802], ["P", "4e", 0.1985, 0.6128, 0.0247], ["P", "4e", 0.3272, 0.1708, 0.3685], ["P", "4e", 0.3906, 0.0919, 0.7424], ["O", "4e", 0.0364, 0.5508, 0.9011], ["O", "4e", 0.0737, 0.5868, 0.7191], ["O", "4e", 0.1349, 0.5933, 0.3016], ["O", "4e", 0.1555, 0.1571, 0.3455], ["O", "4e", 0.1634, 0.7146, 0.0997], ["O", "4e", 0.269, 0.0469, 0.5967], ["O", "4e", 0.2807, 0.2102, 0.756], ["O", "4e", 0.2973, 0.6727, 0.9818], ["O", "4e", 0.3719, 0.0256, 0.3367], ["O", "4e", 0.4249, 0.5427, 0.325], ["O", "4e", 0.4317, 0.2437, 0.4949], ["O", "4e", 0.4745, 0.6773, 0.7429]], "relaxed_in": "r²SCAN", "starting_structure": "a calculated one from the Materials Project"}, "ground_state": {"method": "r²SCAN", "program": "our DFT code", "energy_above_hull_meV_per_atom": 0, "magnetic_order_without_4f_moments": "none"}, "notes_on_the_results": {"notes": ["VASP then ran HSE06 on three of the defect's structures and on the perfect cell, with the atoms held. Those are the states that were stable in r²SCAN or might become so, and the hybrid hasn't tested any other charge. The valence-band top is the perfect cell's highest level, moved by r²SCAN's step from its k-point to the true top, and the gap of 7.6 eV is HSE06's by our DFT code. The 4f electrons of Tm are held in the core, so any band edge, level or trapping that they would bring is left out.", "The study in r²SCAN has these doubts. A charge more negative than 0 would be unusual for this defect, and isn't counted. Whether a charge more negative than +1 is stable isn't known, since that turns on an energy that this method can't give. The hybrid ran only on its structures, so a level beside a charge of −1 isn't settled here either.", "As the Fermi level rises through the gap, the defect's charge seems to go from +1 to −1. (+1/−1) isn't settled, and came out 5.79 eV above the valence-band top and 1.79 eV below the conduction-band bottom. It takes more than one electron at once (negative U), and there the charge 0 lies 1.05 eV higher.", "Counting from the valence-band top, the study from r²SCAN's energies, in the same gap, has (+1/−1) at 5.75 eV. Not all of that study's levels are settled.", "At a charge of +1, it has 6 O at 2.62 to 3.11 Å and 1 Rb at 3.11 Å, and one Rb atom has moved 1.4 Å away from it. At a charge of −1, it has 3 O at 2.48 to 2.72 Å, and one O atom has moved 1.4 Å off its site.", "At a charge of −1 the defect has more electrons than its kind usually holds. The extra electrons may be trapped on the host's atoms beside it, and no run shows whether they would be lower if trapped far away.", "HSE06 often makes so wide a gap too narrow, by a few tenths of an eV or, in the widest, by over 2 eV, so levels may lie further from one edge or both than is given, and one just inside the true gap may be missed."], "on_the_method": {"known_error": "This sort of defect wasn't checked systematically, but donors' levels deeper than 0.1 eV were 0.3 eV from measured ones on average, and anion vacancies' 0.5 eV."}}, "run_times": {"this_property": ["Our DFT code, r²SCAN single point (72 atoms, 18 k-points): 15 s on 16 vCPUs (AMD EPYC).", "Our DFT code, HSE06 single point with band energies (72 atoms, 8 k-points, bands at 1 k-point): 6.5 min on 32 vCPUs (Intel Xeon).", "Our DFT code, r²SCAN single point with band energies (72 atoms, 24 k-points, bands at 4 k-points): 28 s on 16 vCPUs (Intel Xeon).", "Our DFT code, r²SCAN DFPT Γ-point phonons, permittivity and Born charges with their ground state (72 atoms, 18 k-points): 2.2 h on 16 vCPUs (AMD EPYC).", "pydefect, finite-size charge corrections, 10 runs: 2 to 4 s each on 4 vCPUs, summing to 33 s.", "Its runs, timed or not, include those on the perfect crystal, and the semilocal search for the defect's structures."]}}